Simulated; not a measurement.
{"formula": "Sc3Ni8Au", "space_group": "R3m", "property": "Mössbauer parameters", "of": {"nucleus": "197Au"}, "method": {"name": "r²SCAN", "program": "dft", "known_error": "Those of linear gold(I) were 11 to 38% too small, and those of square-planar gold(III) up to 1.9 mm/s off, most of all where the measured one is near zero. These runs use the DFT code's usual PAW data, as the ground state did."}, "notes": ["The hyperfine field rests on the calculated magnetic order, leaves out its orbital and dipolar parts, which can be as large, and isn't given as a value. It has hardly been tested at this nucleus, and may be several times off.", "Spin–orbit coupling is left out, which can move the gradients at and beside Au. In our tests it moved some heavy elements' by next to nothing, and Bi's in Bi₂Se₃ by over half.", "The gradients are those of the magnetic state, whose order, uneven filling of the orbitals or slight distortion can give a site a gradient or an asymmetry that the structure's symmetry forbids.", "The line was fitted to shifts from −1.47 to +2.45 mm/s, so one outside that range may be further off."], "caution": "The crystal's structure or ground state is in some doubt; see the notes after the results.", "values": {"sites": {"Au": {"isomer_shift_mm_per_s": null, "quadrupole_splitting_mm_per_s": 0.16, "Vzz_1e21_V_per_m2": 1.46, "asymmetry": 0, "Vzz_axis": "along c (towards a neighbouring Sc)", "contact_hyperfine_field_T": null}}}, "structure": {"cell": {"a": 4.807, "c": 23.66}, "sites": [["Sc", "3a", 0, 0, 0], ["Sc", "3a", 0, 0, 0.1301], ["Sc", "3a", 0, 0, 0.5139], ["Ni", "3a", 0, 0, 0.319], ["Ni", "3a", 0, 0, 0.8185], ["Ni", "9b", 0.1666, 0.8334, 0.403], ["Ni", "9b", 0.1684, 0.8316, 0.9009], ["Au", "3a", 0, 0, 0.6338]], "relaxed_in": "r²SCAN", "starting_structure": "a calculated one from the Open Quantum Materials Database"}, "ground_state": {"method": "r²SCAN", "program": "dft", "energy_above_hull_meV_per_atom": 0, "magnetic_order": "ferromagnetic", "kind_of_order_is_decided_in_this_method": false}, "notes_on_the_results": {"notes": ["The parameters are for atoms at rest. Velocities are for the γ ray of 77.3 keV. The splitting has the sign of eQVzz, for the ground level's tabulated quadrupole moment Q of +547 mb (Stone, IAEA, INDC(NDS)-0833, 2021).", "At Au the isomer shift comes out as +3.38 mm/s.", "At Au the calculation gives a contact hyperfine field of +4.2 T, counted as positive along the crystal's net spin moment.", "By Löwdin's projections in the DFT code, Au's d orbitals hold 9.64 electrons, and dxy + dx²−y² − (dxz + dyz)/2 − dz² is 0.00, with z along the axis of Vzz. These counts move charge from anions to cations, so they compare only between sites with like neighbours, and to about 0.03 electron. A positive imbalance makes Vzz more positive, but uneven p orbitals, which aren't counted, often outweigh it.", "The isomer shift is against a source in Pt, from the density at the nucleus by a straight line that is fitted to the measured shifts of 12 sites. It misses those by nearly a fifth of their range, so the shift isn't given as a value.", "The remaining notes are on the crystal's structure and ground state.", "The magnetic order is undecided, since the lowest states are too close to rank with confidence. DFT often gives a metal weak moments that the real one lacks, so this one's may not be real."]}, "run_times": {"this_property": ["r²SCAN single point with electric field gradients (12 atoms, 1,323 k-points, spin-polarised): 98 s on 16 vCPUs (Intel Xeon).", "r²SCAN single point with electric field gradients on a coarser k-mesh as a check (12 atoms, 500 k-points, spin-polarised): 4.3 min on 4 vCPUs (Intel Xeon).", "r²SCAN single point (12 atoms, 500 k-points, spin-polarised): 90 s on 16 vCPUs (AMD EPYC).", "Together these used 67 vCPU-minutes."]}}